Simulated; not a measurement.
{"formula": "WTe2", "space_group": "Pmn2_1", "property": "relaxed structure and ground state", "method": {"name": "r²SCAN0", "program": "dft", "in_general": "The crystal is relaxed with density functional theory in a plane-wave PAW code, using r²SCAN0, a hybrid of r²SCAN with a quarter of exact exchange, with spin. DFT starts from a learned potential's guess (PET-MAD or PET-OMat) where that lies near the starting structure, and from the starting structure too where the guess goes far. A few collinear magnetic orders are tried wherever a moment survives, and the relaxation keeps the starting symmetry unless such an order lowers it. All this is at 0 K, for perfectly ordered crystals, without zero-point energy, spin–orbit coupling, a Hubbard U or long-range dispersion forces. Here r²SCAN relaxes each crystal first and searches its magnetic orders. r²SCAN0 then relaxes it again on a coarser k-mesh, and its energy is corrected to the usual mesh by the change that r²SCAN shows between the two. In HSE06, where we tested it, that leaves an error of about 2 meV per atom in an insulator, and up to 20 in a metal. Where both functionals give a crystal no moments and a gap of over 0.15 eV, and r²SCAN shows that the coarser mesh displaces its structure, that is corrected in the same way."}, "structure": {"cell": {"a": 3.483, "b": 6.276, "c": 15.159}, "sites": [["W", "2a", 0, 0.0696, 0], ["W", "2a", 0, 0.5732, 0.4877], ["Te", "2a", 0, 0.1788, 0.3982], ["Te", "2a", 0, 0.3304, 0.8587], ["Te", "2a", 0, 0.6753, 0.0894], ["Te", "2a", 0, 0.8339, 0.629]], "relaxed_in": "r²SCAN0", "starting_structure": "a calculated one from the Materials Project", "before_relaxation": {"space_group": "Pmn2_1", "cell": {"a": 3.519, "b": 6.302, "c": 15.006}, "sites": [["W", "2a", 0, 0.044, 0], ["W", "2a", 0, 0.6004, 0.4856], ["Te", "2a", 0, 0.2042, 0.3955], ["Te", "2a", 0, 0.3027, 0.8545], ["Te", "2a", 0, 0.648, 0.0901], ["Te", "2a", 0, 0.8577, 0.6312]]}}, "values": {"volume_Å3_per_atom": 27.61, "density_g_per_cm3": 8.8, "formation_energy_eV_per_atom": -0.157, "band_gap_eV": 0.0, "magnetic_order": "none"}, "notes_on_the_results": {"notes": ["Relaxed WTe₂: space group Pmn2_1, which is within 0.1 Å of space group Pnma, 12 atoms in the primitive cell, 27.61 Å³ per atom, 8.80 g/cm³", "Neighbours: W1 has 6 Te at 2.69 to 2.82 Å and 4 W (2 at 2.84 and 2 at 3.48 Å) [WTe₆ octahedron, angles 77 to 116°]. W2 has 6 Te at 2.69 to 2.82 Å and 4 W (2 at 2.84 and 2 at 3.48 Å) [WTe₆ octahedron, angles 77 to 116°]. Te1 has 3 W (2 at 2.80 and 1 at 2.82 Å). Te2 has 3 W (2 at 2.69 and 1 at 2.70 Å). Te3 has 3 W (2 at 2.80 and 1 at 2.82 Å). Te4 has 3 W (2 at 2.69 and 1 at 2.70 Å).", "The strongest bonds, judged by their lengths, form layers, and the shortest contact between those is Te–Te at 4.44 Å.", "Formation energy: −0.157 eV per atom, from bcc W (space group Im-3m) and trigonal Te (space group P3_121).", "Magnetism: no moments. No lower state with moments came from a search in r²SCAN, or from a start with high spins in r²SCAN0.", "r²SCAN0 began from r²SCAN's result, and ran on a coarser k-mesh. r²SCAN makes this crystal a metal, unlike r²SCAN0, so it can't correct the energy for that mesh, which may leave it off by up to about 20 meV per atom.", "r²SCAN had relaxed the crystal to 27.86 Å³ per atom.", "Band gap (r²SCAN0): none, or under 0.05 eV. The band edges aren't followed once the gap has closed, so how far the bands overlap or have crossed is unknown."]}, "run_times": {"this_calculation": ["r²SCAN single point, 7 runs (12 atoms): from 10 s (32 k-points) to 38 s (32 k-points, spin-polarised) on 4 vCPUs (AMD EPYC), summing to 3.1 min.", "r²SCAN single point, 3 runs (12 atoms, 294 k-points): from 26 s to 2.0 min (spin-polarised) on 16 vCPUs, summing to 3.3 min.", "r²SCAN relaxation, 3 runs (12 atoms): from 9 s (120 k-points, 2 steps) to 29 s (120 k-points, 9 steps) on 16 vCPUs (AMD EPYC), summing to 66 s.", "r²SCAN+U single point, 4 runs (12 atoms): from 9 s (36 k-points, light settings) to 25 s (120 k-points) on 4 vCPUs (AMD EPYC), summing to 73 s.", "r²SCAN+U single point (12 atoms, 294 k-points): 23 s on 16 vCPUs (Intel Xeon).", "r²SCAN0 single point, 3 runs (12 atoms): from 49 s (32 k-points) to 6.1 min (32 k-points, spin-polarised) on 16 vCPUs, summing to 7.9 min.", "r²SCAN0 single point, 3 runs (12 atoms): from 2.1 min (32 k-points) to 9.0 min (32 k-points, spin-polarised) on 16 vCPUs, summing to 18 min.", "PBEsol+U single point (12 atoms, 8 k-points, spin-polarised): 7 s on 4 vCPUs (AMD EPYC).", "r²SCAN0 relaxation, 2 runs (12 atoms, 32 k-points): 2.4 min (6 steps) and 12 min (spin-polarised, 7 steps) on 16 vCPUs.", "r²SCAN single point with band energies, 2 runs (12 atoms, 140 k-points): 49 s (bands at 156 k-points) and 79 s (bands at 423 k-points) on 16 vCPUs (Intel Xeon).", "r²SCAN single point with band energies, 2 runs (12 atoms, 140 k-points): 26 s (bands at 7 k-points) and 29 s (bands at 17 k-points) on 4 vCPUs (AMD EPYC).", "r²SCAN0 single point with band energies (12 atoms, 64 k-points, bands at 2 k-points): 3.8 min on 16 vCPUs (AMD EPYC).", "Together these used 14 vCPU-hours."]}}